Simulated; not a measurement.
{"formula": "ScMn2", "space_group": "P6_3/mmc", "property": "relaxed structure and ground state", "method": {"name": "PBEsol", "program": "VASP 6.6.1", "in_general": "The crystal is relaxed with density functional theory in VASP, a plane-wave PAW code, using PBEsol, a GGA functional, with spin. DFT starts from a learned potential's guess (PET-MAD or PET-OMat) where that lies near the starting structure, and from the starting structure too where the guess goes far. A few collinear magnetic orders are tried wherever a moment survives, and the relaxation keeps the starting symmetry unless such an order lowers it. All this is at 0 K, for perfectly ordered crystals, without zero-point energy, spin–orbit coupling, a Hubbard U or long-range dispersion forces. VASP gives the energies, forces and stresses, and our own optimiser moves the atoms and the cell, with the stress corrected for the finite cutoff."}, "caution": "Some of these results are doubtful; see the notes after them.", "values": {"volume_Å3_per_atom": 13.37, "density_g_per_cm3": 6.41, "formation_energy_eV_per_atom": -0.128, "band_gap_eV": 0.0, "magnetic_order": "antiferromagnetic", "net_spin_moment_μB_per_formula_unit": 0.0, "largest_atomic_spin_moment_μB": 0.55}, "structure": {"cell": {"a": 4.827, "c": 7.949}, "sites": [["Sc", "4f", "1/3", "2/3", 0.0628], ["Mn", "2a", 0, 0, 0], ["Mn", "6h", 0.8291, 0.6582, 0.25]], "relaxed_in": "PBEsol", "starting_structure": "a calculated one from the Materials Project", "before_relaxation": {"space_group": "P6_3/mmc", "cell": {"a": 5.342, "c": 8.235}, "sites": [["Sc", "4f", "1/3", "2/3", 0.0659], ["Mn", "2a", 0, 0, 0], ["Mn", "6h", 0.829, 0.658, 0.25]]}}, "notes_on_the_results": {"notes": ["Relaxed ScMn₂: space group P6_3/mmc, 12 atoms in the primitive cell, 13.37 Å³ per atom, 6.41 g/cm³", "Neighbours: Sc has 12 Mn (6 at 2.83 and 6 at 2.84 Å) and 4 Sc (3 at 2.96 and 1 at 2.98 Å). Mn1 has 6 Mn at 2.45 Å and 6 Sc at 2.83 Å [icosahedron]. Mn2 has 6 Mn (2 at 2.35, 2 at 2.45 and 2 at 2.47 Å) and 6 Sc (2 at 2.83 and 4 at 2.84 Å) [icosahedron].", "DFT ends in this structure both from the starting structure and from a learned potential's guess.", "Formation energy: −0.128 eV per atom, from hcp Sc (space group P6_3/mmc) and α-Mn (space group I-43m, taken as ferrimagnetic, unlike the real metal).", "Magnetism: undecided, since the lowest states are too close to rank with confidence. The results here are for one of them, which is antiferromagnetic, with no net moment. Spins are opposed in all of the Mn1–Mn1 pairs at 3.97 Å and in none at 4.83 Å. The spins form alternating (001) layers, 4.0 Å apart. The moments within atomic spheres, whose radii are about 0.4 of each atom's shortest bond and so grow with it, are Mn1 ±0.55 μB. DFT often gives a metal weak moments that the real one lacks, so these may not be real.", "This is the lowest state found from 36 collinear starts (one more did not converge). On the structure relaxed from parallel spins, rougher runs with fewer k-points give the states these energies in meV per magnetic atom, by the share of pairs that are opposed: all of Mn1–Mn1 at 3.97 Å and 2/3 at 4.83 Å, −2.0; this order (all of Mn1–Mn1 at 3.97 Å and none at 4.83 Å), −1.4; no moments, 0. With each relaxed and with the full k-points, this state lies 0.7 meV per magnetic atom below the state without moments. The order that is lowest in the list has no final run to set against this one, so the pattern of the opposed spins is in doubt. The list leaves out further states, from +0.8 up. The atoms that count as magnetic here are 1/4 of the Mn.", "Band gap (PBEsol): none, so it is a metal. The density of states at the Fermi level, averaged over about 0.1 eV, is 1.22 per eV per atom."], "on_the_method": {"caveats": ["The order that is lowest in the list has no final run to set against this one, so the pattern of the opposed spins is in doubt."]}}, "run_times": {"this_calculation": ["VASP, PBEsol single point, 38 runs (12 atoms): from 80 s (196 k-points, light settings) to 12 min (196 k-points, spin-polarised, light settings) on 16 vCPUs, summing to 3.6 h.", "VASP, PBEsol single point, 5 runs (24 atoms, spin-polarised, light settings): from 24 min (96 k-points) to 2.2 h (72 k-points) on 32 vCPUs, summing to 4.4 h.", "The learned potential PET-OMat, finite-difference Hessian to precondition DFT's relaxation, 15 runs: from 8 s (12 atoms) to 16 s (24 atoms) on 4 vCPUs, summing to 2.8 min.", "VASP, PBEsol relaxation, 9 runs (12 atoms): from 2.6 min (75 k-points, 3 steps) to 23 min (144 k-points, spin-polarised, 7 steps) on 16 vCPUs, summing to 1.9 h.", "VASP, PBEsol relaxation, 6 runs (24 atoms): from 18 min (60 k-points, 4 steps) to 3.1 h (54 k-points, spin-polarised, 12 steps) on 32 vCPUs (AMD EPYC), summing to 11 h.", "VASP, PBEsol single point, with its SCF unconverged, 2 runs (24 atoms, 96 k-points, spin-polarised, light settings): 2.4 to 2.5 h each on 32 vCPUs (AMD EPYC).", "VASP, check of an input that wasn't run, unfinished, 2 runs: 1 to 2 s each on 32 vCPUs (AMD EPYC).", "VASP, PBEsol relaxation, with its SCF unconverged (24 atoms, 54 k-points, spin-polarised): 3.1 h on 32 vCPUs (AMD EPYC).", "VASP, PBEsol single point with band energies (12 atoms, 320 k-points, bands at 125 k-points, spin-polarised): 20 min on 16 vCPUs (AMD EPYC).", "Together these used 845 vCPU-hours."]}}